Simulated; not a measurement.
{"formula": "Al3.778Rh0.222C3", "space_group": "R-3m", "property": "random alloy", "of": {"alloy": "(Al1-xRhx)4C3", "x": 0.056}, "method": {"name": "r²SCAN on a special quasirandom cell of 126 atoms, at 0 K and without the entropy of mixing; the gap is HSE06's without spin–orbit coupling, self-consistent on one k-point, plus what a dense mesh adds in the end members, and with degenerate band edges averaged", "program": "The DFT code (the second only in the runs whose times name it), and icet 4.0 for the arrangement", "known_error": "We have no test on such alloys, and in our tests on seven alloys with a gap and no moments, whose interaction parameters were between 0 and 0.25 eV, those lay 0.03 eV from measured or fitted values on average, usually above."}, "notes": ["In our tests two codes' mixing energies differed by up to 1.3 meV per atom, which here would be 0.04 eV in the interaction parameter.", "The cell holds only 4 Rh atoms, so it is a rough stand-in for a random alloy.", "The distances are means over each shared site's 4 nearest atoms.", "Rh is spread evenly over 2 kinds of site, though real atoms may prefer one.", "The formation energy is relative to fcc Al, fcc Rh and graphite.", "Our list of phases has no other structure of this formula, so none was compared."], "structure": {"cell": {"a": 3.352, "c": 24.916}, "sites": [[{"Al": 0.944, "Rh": 0.056}, "6c", 0, 0, 0.1296], [{"Al": 0.944, "Rh": 0.056}, "6c", 0, 0, 0.2951], ["C", "3a", 0, 0, 0], ["C", "6c", 0, 0, 0.2168]], "relaxed_in": "r²SCAN", "starting_structure": "one between the relaxed Al4C3 and Rh4C3, both begun in the structure of Al4C3, which is a measured one from the Crystallography Open Database"}, "values": {"band_gap_eV": null, "mixing_energy_meV_per_atom": 60.5, "interaction_parameter_eV_per_shared_site": 2.017, "formation_energy_eV_per_atom": -0.123, "density_g_per_cm3": 3.3, "volume_Å3_per_atom": 11.54, "volume_above_vegards_law_percent": 0.5, "mean_nearest_neighbour_distances_Å": {"Al–C": 2.06, "Rh–C": 2.15}}, "ground_state": {"method": "r²SCAN", "program": "dft", "energy_above_hull_meV_per_atom": 147}, "notes_on_the_results": {"notes": ["Its gap in HSE06 has no value. A mere trace of spin changes the cell's semilocal gap from 0.11 to 0.09 eV on its relaxation's k-points, so its state is too unsettled to give one.", "Rh4C3 keeps this space group, but differs much from Al4C3 in its atoms' places or its cell's shape, and the mixing energy and Vegard's law are taken from that form.", "By a learned potential, Rh4C3 would distort in this structure and gain 7 meV per atom. Its energy and volume leave that out, while the alloy's cell was free to distort, so the mixing energy may be too low, and the departure from Vegard's law may be the distortion's.", "Among measured and predicted phases the hull is of Al4C3 (R-3m), RhAl (Pm-3m) and C, and lies 87 meV per atom below those end members.", "Neither end member was found to have moments. The cell was relaxed without spin. It was then started from 3 μB on each Rh, all parallel, with its atoms held and on its relaxation's k-points, and only a weak spin remained, with 0.02 μB in the cell, which changed the energy by under 0.01 meV per atom and is left out of the values. No other start was tried.", "The structure is the supercell's average, in Al4C3's symmetry, and the atoms lie up to 0.49 Å from its sites. A learned potential took the relaxation's first steps, and DFT finished it."]}, "run_times": {"this_property": ["r²SCAN single point, 14 runs: from 2 s (7 atoms, 432 k-points, light settings) to 80 s (14 atoms, 256 k-points, spin-polarised, light settings) on 4 vCPUs, summing to 3.8 min.", "r²SCAN single point, 2 runs (14 atoms, spin-polarised, light settings): 9 s (216 k-points) and 21 s (256 k-points) on 16 vCPUs (AMD EPYC).", "r²SCAN relaxation, 4 runs (7 atoms): from 7 s (121 k-points, 6 steps) to 23 s (147 k-points, 11 steps) on 4 vCPUs, summing to 63 s.", "r²SCAN relaxation (126 atoms, 2×2×2 k-mesh, 14 steps): 17 min on 16 vCPUs (AMD EPYC).", "r²SCAN single point with band energies, 4 runs (7 atoms): from 3 s (121 k-points, bands at 95 k-points) to 12 s (675 k-points, bands at 276 k-points) on 4 vCPUs (AMD EPYC), summing to 21 s.", "r²SCAN single point with band energies (126 atoms, 1 k-point, bands at 14 k-points): 1.8 min on 16 vCPUs (AMD EPYC).", "The learned potential PET-MAD, first guess at the structure, which DFT may not use (7 atoms): 17 s on 4 vCPUs (AMD EPYC).", "The learned potential PET-MAD, relaxations of the shaken end members, with the choice of their supercell (126 atoms): 89 s on 4 vCPUs (Intel Xeon).", "HSE06 single point with band energies, 3 runs (7 atoms, bands at 11 k-points): from 38 s (18 k-points) to 17 min (196 k-points) on 16 vCPUs, summing to 19 min.", "icet and the learned potential PET-MAD, search for a special quasirandom structure, and its relaxation to start DFT from (126 atoms): 45 s on 4 vCPUs (Intel Xeon).", "r²SCAN single point (126 atoms, 2×2×2 k-mesh, spin-polarised): 3.8 min on 16 vCPUs (Intel Xeon).", "r²SCAN single point (126 atoms, 2×2×2 k-mesh): 73 s on 4 vCPUs (Intel Xeon).", "r²SCAN+SOC single point with band energies (7 atoms, 18 k-points, bands at 11 k-points): 14 s on 4 vCPUs (AMD EPYC).", "r²SCAN+SOC single point with band energies (126 atoms, 1 k-point, bands at 2 k-points): 5.3 min on 16 vCPUs (AMD EPYC).", "HSE06 single point with unfolded bands (126 atoms, 1 k-point, bands at 5 k-points): 8.4 min on 16 vCPUs (AMD EPYC).", "Together these used 15 vCPU-hours.", "Its runs, timed or not, include those on its pure end members."]}}